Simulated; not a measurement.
{"material": "amorphous Tm₂Zr₂O₇ on 4H-SiC", "family": "amorphous insulators on GaN and silicon carbide", "design": {"channel": "4H-SiC", "host": "Zr", "guest": "Tm", "share": 0.5, "nitrogen": 0}, "what": "one periodic stack of amorphous Tm₂Zr₂O₇ and 4H-SiC(0001), with two interfaces", "formula": "Tm16Zr16C120H24O68Si120", "method": "Quenched from the melt with the learned potential PET-MAD, and partly relaxed in r²SCAN (our DFT code) with the channel's inner planes held. The barriers use this stack's line-up, HSE06 edges for the channel, and dielectric-dependent PBE0 edges for the vibrating glass. The channel is two mirrored halves, whose backs are capped with hydrogen and face each other across a gap.", "check_against_measurements": {"summary": "Barriers for holes were compared with 18 photoemission values from three groups, mostly of simple oxides on GaN. A change of insulator within one group's values was 0.63 eV off, against 1.03 eV for predicting no change, but among the metal oxides alone it was hardly better than predicting no change. Barriers for electrons failed the same check (1.6 eV off, no better than no change), and oxynitrides, the interface's own dipole and the other properties are unchecked.", "properties": {"barrier for holes": {"bar": "missed, with an error in a change of 0.63 eV, where 0.5 was allowed and predicting no change gives 1.03", "least_change_taken_as_resolved": "0.65 eV"}}, "failed": {"barrier for electrons": "an error in a change of 1.63 eV, against a bar of 0.50 and 1.60 for predicting no change"}}, "known_limit": "Against 12 measured cases on GaN and SiC, ten of this method's conduction edges were within about 0.8 eV, as often high as low. MgO's was about 3 eV too low, and that of an oxide of Al and Ti 1.5 eV too high. So a change in the barrier for electrons between insulators was no better than predicting none. Where our DFT code holds a lanthanide's 4f shell in the core, it uses pslibrary's PAW files with an added f projector. That projector was set by agreement with VASP, so a repeat in VASP isn't wholly independent.", "caveats": ["The learned potential treated Tm as Lu. DFT has Tm with its 4f shell in the core, so the edges leave out any 4f levels.", "By our own rule, a cell is partly crystallised if its cations' strongest Bragg peak is over half a perfect crystal's. Glassy ones have 0.15 to 0.4 of it, and some lie between.", "The hybrid's gaps of these glasses can miss those of real films by about 2 eV either way. Silica's is 9.9 eV against a measured 8.9 (Afanas'ev and Stesmans, 2000), and MgO's barriers on GaN are 2.3 eV for holes and 0.1 for electrons, against a measured 1.2 and 2.8 (Supardan and colleagues, 2019)."], "quench_ps": 13.8, "partly_crystallised": false, "strongest_bragg_peak_of_the_cations": 0.317, "barriers_ev": {"electrons": 0.031, "holes": 2.668}, "r2scan_gap_at_one_k_point_ev": 2.337, "largest_force_left_ev_angstrom": 0.096, "structure_from_learned_potential": {"lattice_angstrom": [[9.228, 5.328, 0.0], [-9.228, 5.328, 0.0], [0.0, 0.0, 44.134]], "sites_fractional": [["Si", 0.9936, 0.4978, 0.6211], ["Si", 0.1594, 0.8289, 0.6217], ["Si", 0.9977, 0.0003, 0.6207], ["Si", 0.1615, 0.338, 0.6203], ["Si", 0.3349, 0.6634, 0.6214], ["Si", 0.3267, 0.164, 0.6195], ["Si", 0.4952, 0.4962, 0.6222], ["Si", 0.6643, 0.8305, 0.6228], ["Si", 0.4953, 0.0003, 0.6216], ["Si", 0.6619, 0.3299, 0.6211], ["Si", 0.8294, 0.6692, 0.6217], ["Si", 0.8286, 0.1589, 0.6203], ["C", 0.1652, 0.6638, 0.6079], ["C", 0.3272, 0.9963, 0.6068], ["C", 0.1621, 0.1681, 0.6065], ["C", 0.3323, 0.4991, 0.6063], ["C", 0.4994, 0.8339, 0.608], ["C", 0.4963, 0.3311, 0.607], ["C", 0.6618, 0.6642, 0.6076], ["C", 0.8295, 0.9939, 0.6065], ["C", 0.663, 0.1641, 0.6066], ["C", 0.8285, 0.5007, 0.6073], ["C", 0.9971, 0.833, 0.6068], ["C", 0.9929, 0.3317, 0.6063], ["Si", 0.1666, 0.6661, 0.5644], ["Si", 0.3321, 0.999, 0.564], ["Si", 0.1657, 0.1669, 0.5638], ["Si", 0.3335, 0.5001, 0.5639], ["Si", 0.5003, 0.8336, 0.5645], ["Si", 0.4996, 0.3333, 0.5641], ["Si", 0.6657, 0.6663, 0.5644], ["Si", 0.8323, 0.9984, 0.5639], ["Si", 0.6659, 0.1662, 0.564], ["Si", 0.8323, 0.5001, 0.5642], ["Si", 0.9995, 0.8333, 0.564], ["Si", 0.9986, 0.3332, 0.5638], ["C", 0.1667, 0.5, 0.5497], ["C", 0.3333, 0.8333, 0.5497], ["C", 0.1667, 1.0, 0.5497], ["C", 0.3333, 0.3333, 0.5497], ["C", 0.5, 0.6667, 0.5497], ["C", 0.5, 0.1667, 0.5497], ["C", 0.6667, 0.5, 0.5497], ["C", 0.8333, 0.8333, 0.5497], ["C", 0.6667, 1.0, 0.5497], ["C", 0.8333, 0.3333, 0.5497], ["C", 0.0, 0.6667, 0.5497], ["C", 0.0, 0.1667, 0.5497], ["Si", 0.1667, 0.5, 0.5068], ["Si", 0.3333, 0.8333, 0.5068], ["Si", 0.1667, 1.0, 0.5068], ["Si", 0.3333, 0.3333, 0.5068], ["Si", 0.5, 0.6667, 0.5068], ["Si", 0.5, 0.1667, 0.5068], ["Si", 0.6667, 0.5, 0.5068], ["Si", 0.8333, 0.8333, 0.5068], ["Si", 0.6667, 1.0, 0.5068], ["Si", 0.8333, 0.3333, 0.5068], ["Si", 0.0, 0.6667, 0.5068], ["Si", 0.0, 0.1667, 0.5068], ["C", 0.1667, 0.6667, 0.4925], ["C", 0.3333, 0.0, 0.4925], ["C", 0.1667, 0.1667, 0.4925], ["C", 0.3333, 0.5, 0.4925], ["C", 0.5, 0.8333, 0.4925], ["C", 0.5, 0.3333, 0.4925], ["C", 0.6667, 0.6667, 0.4925], ["C", 0.8333, 0.0, 0.4925], ["C", 0.6667, 0.1667, 0.4925], ["C", 0.8333, 0.5, 0.4925], ["C", 0.0, 0.8333, 0.4925], ["C", 0.0, 0.3333, 0.4925], ["Si", 0.1667, 0.6667, 0.4498], ["Si", 0.3333, 0.0, 0.4498], ["Si", 0.1667, 0.1667, 0.4498], ["Si", 0.3333, 0.5, 0.4498], ["Si", 0.5, 0.8333, 0.4498], ["Si", 0.5, 0.3333, 0.4498], ["Si", 0.6667, 0.6667, 0.4498], ["Si", 0.8333, 0.0, 0.4498], ["Si", 0.6667, 0.1667, 0.4498], ["Si", 0.8333, 0.5, 0.4498], ["Si", 0.0, 0.8333, 0.4498], ["Si", 0.0, 0.3333, 0.4498], ["C", 1.0, 0.5, 0.4356], ["C", 0.1667, 0.8333, 0.4356], ["C", 0.0, 0.0, 0.4356], ["C", 0.1667, 0.3333, 0.4356], ["C", 0.3333, 0.6667, 0.4356], ["C", 0.3333, 0.1667, 0.4356], ["C", 0.5, 0.5, 0.4356], ["C", 0.6667, 0.8333, 0.4356], ["C", 0.5, 1.0, 0.4356], ["C", 0.6667, 0.3333, 0.4356], ["C", 0.8333, 0.6667, 0.4356], ["C", 0.8333, 0.1667, 0.4356], ["Si", 1.0, 0.5, 0.3927], ["Si", 0.1667, 0.8333, 0.3927], ["Si", 0.0, 0.0, 0.3927], ["Si", 0.1667, 0.3333, 0.3927], ["Si", 0.3333, 0.6667, 0.3927], ["Si", 0.3333, 0.1667, 0.3927], ["Si", 0.5, 0.5, 0.3927], ["Si", 0.6667, 0.8333, 0.3927], ["Si", 0.5, 1.0, 0.3927], ["Si", 0.6667, 0.3333, 0.3927], ["Si", 0.8333, 0.6667, 0.3927], ["Si", 0.8333, 0.1667, 0.3927], ["C", 0.1667, 0.6667, 0.3784], ["C", 0.3333, 0.0, 0.3784], ["C", 0.1667, 0.1667, 0.3784], ["C", 0.3333, 0.5, 0.3784], ["C", 0.5, 0.8333, 0.3784], ["C", 0.5, 0.3333, 0.3784], ["C", 0.6667, 0.6667, 0.3784], ["C", 0.8333, 0.0, 0.3784], ["C", 0.6667, 0.1667, 0.3784], ["C", 0.8333, 0.5, 0.3784], ["C", 0.0, 0.8333, 0.3784], ["C", 0.0, 0.3333, 0.3784], ["H", 0.1667, 0.6667, 0.3542], ["H", 0.3333, 0.0, 0.3542], ["H", 0.1667, 0.1667, 0.3542], ["H", 0.3333, 0.5, 0.3542], ["H", 0.5, 0.8333, 0.3542], ["H", 0.5, 0.3333, 0.3542], ["H", 0.6667, 0.6667, 0.3542], ["H", 0.8333, 0.0, 0.3542], ["H", 0.6667, 0.1667, 0.3542], ["H", 0.8333, 0.5, 0.3542], ["H", 0.0, 0.8333, 0.3542], ["H", 0.0, 0.3333, 0.3542], ["Si", 0.002, 0.5021, 0.0005], ["Si", 0.1722, 0.8423, 0.9996], ["Si", 0.0055, 0.009, 0.0008], ["Si", 0.1687, 0.3385, 0.9994], ["Si", 0.3347, 0.6725, 0.9991], ["Si", 0.336, 0.1728, 0.0017], ["Si", 0.5047, 0.5118, 0.0003], ["Si", 0.6773, 0.8422, 0.0009], ["Si", 0.5036, 0.0061, 0.0003], ["Si", 0.6658, 0.339, 0.9997], ["Si", 0.8417, 0.6744, 0.9991], ["Si", 0.8348, 0.1724, 0.9987], ["C", 0.1691, 0.6726, 0.0134], ["C", 0.3368, 0.0056, 0.0147], ["C", 0.1702, 0.1732, 0.0147], ["C", 0.3353, 0.5069, 0.014], ["C", 0.5047, 0.8374, 0.0132], ["C", 0.5013, 0.3416, 0.0142], ["C", 0.6738, 0.6734, 0.0141], ["C", 0.8383, 0.0079, 0.0145], ["C", 0.6684, 0.1721, 0.0142], ["C", 0.8357, 0.5051, 0.0137], ["C", 0.0053, 0.8403, 0.0141], ["C", 0.0021, 0.3365, 0.0142], ["Si", 0.1671, 0.6676, 0.0567], ["Si", 0.3337, 0.0008, 0.0573], ["Si", 0.1671, 0.1678, 0.0573], ["Si", 0.3333, 0.5012, 0.0568], ["Si", 0.5008, 0.8338, 0.0567], ["Si", 0.5002, 0.3348, 0.0571], ["Si", 0.6681, 0.6676, 0.057], ["Si", 0.8341, 0.0016, 0.0571], ["Si", 0.6671, 0.1677, 0.0568], ["Si", 0.8336, 0.5008, 0.0567], ["Si", 0.0009, 0.8342, 0.0569], ["Si", 0.0001, 0.3335, 0.0568], ["C", 0.1667, 0.5, 0.0712], ["C", 0.3333, 0.8333, 0.0712], ["C", 0.1667, 1.0, 0.0712], ["C", 0.3333, 0.3333, 0.0712], ["C", 0.5, 0.6667, 0.0712], ["C", 0.5, 0.1667, 0.0712], ["C", 0.6667, 0.5, 0.0712], ["C", 0.8333, 0.8333, 0.0712], ["C", 0.6667, 1.0, 0.0712], ["C", 0.8333, 0.3333, 0.0712], ["C", 0.0, 0.6667, 0.0712], ["C", 0.0, 0.1667, 0.0712], ["Si", 0.1667, 0.5, 0.1141], ["Si", 0.3333, 0.8333, 0.1141], ["Si", 0.1667, 1.0, 0.1141], ["Si", 0.3333, 0.3333, 0.1141], ["Si", 0.5, 0.6667, 0.1141], ["Si", 0.5, 0.1667, 0.1141], ["Si", 0.6667, 0.5, 0.1141], ["Si", 0.8333, 0.8333, 0.1141], ["Si", 0.6667, 1.0, 0.1141], ["Si", 0.8333, 0.3333, 0.1141], ["Si", 0.0, 0.6667, 0.1141], ["Si", 0.0, 0.1667, 0.1141], ["C", 0.1667, 0.6667, 0.1284], ["C", 0.3333, 0.0, 0.1284], ["C", 0.1667, 0.1667, 0.1284], ["C", 0.3333, 0.5, 0.1284], ["C", 0.5, 0.8333, 0.1284], ["C", 0.5, 0.3333, 0.1284], ["C", 0.6667, 0.6667, 0.1284], ["C", 0.8333, 0.0, 0.1284], ["C", 0.6667, 0.1667, 0.1284], ["C", 0.8333, 0.5, 0.1284], ["C", 0.0, 0.8333, 0.1284], ["C", 0.0, 0.3333, 0.1284], ["Si", 0.1667, 0.6667, 0.1712], ["Si", 0.3333, 0.0, 0.1712], ["Si", 0.1667, 0.1667, 0.1712], ["Si", 0.3333, 0.5, 0.1712], ["Si", 0.5, 0.8333, 0.1712], ["Si", 0.5, 0.3333, 0.1712], ["Si", 0.6667, 0.6667, 0.1712], ["Si", 0.8333, 0.0, 0.1712], ["Si", 0.6667, 0.1667, 0.1712], ["Si", 0.8333, 0.5, 0.1712], ["Si", 0.0, 0.8333, 0.1712], ["Si", 0.0, 0.3333, 0.1712], ["C", 1.0, 0.5, 0.1853], ["C", 0.1667, 0.8333, 0.1853], ["C", 0.0, 0.0, 0.1853], ["C", 0.1667, 0.3333, 0.1853], ["C", 0.3333, 0.6667, 0.1853], ["C", 0.3333, 0.1667, 0.1853], ["C", 0.5, 0.5, 0.1853], ["C", 0.6667, 0.8333, 0.1853], ["C", 0.5, 1.0, 0.1853], ["C", 0.6667, 0.3333, 0.1853], ["C", 0.8333, 0.6667, 0.1853], ["C", 0.8333, 0.1667, 0.1853], ["Si", 1.0, 0.5, 0.2282], ["Si", 0.1667, 0.8333, 0.2282], ["Si", 0.0, 0.0, 0.2282], ["Si", 0.1667, 0.3333, 0.2282], ["Si", 0.3333, 0.6667, 0.2282], ["Si", 0.3333, 0.1667, 0.2282], ["Si", 0.5, 0.5, 0.2282], ["Si", 0.6667, 0.8333, 0.2282], ["Si", 0.5, 1.0, 0.2282], ["Si", 0.6667, 0.3333, 0.2282], ["Si", 0.8333, 0.6667, 0.2282], ["Si", 0.8333, 0.1667, 0.2282], ["C", 0.1667, 0.6667, 0.2425], ["C", 0.3333, 0.0, 0.2425], ["C", 0.1667, 0.1667, 0.2425], ["C", 0.3333, 0.5, 0.2425], ["C", 0.5, 0.8333, 0.2425], ["C", 0.5, 0.3333, 0.2425], ["C", 0.6667, 0.6667, 0.2425], ["C", 0.8333, 0.0, 0.2425], ["C", 0.6667, 0.1667, 0.2425], ["C", 0.8333, 0.5, 0.2425], ["C", 0.0, 0.8333, 0.2425], ["C", 0.0, 0.3333, 0.2425], ["H", 0.1667, 0.6667, 0.2667], ["H", 0.3333, 0.0, 0.2667], ["H", 0.1667, 0.1667, 0.2667], ["H", 0.3333, 0.5, 0.2667], ["H", 0.5, 0.8333, 0.2667], ["H", 0.5, 0.3333, 0.2667], ["H", 0.6667, 0.6667, 0.2667], ["H", 0.8333, 0.0, 0.2667], ["H", 0.6667, 0.1667, 0.2667], ["H", 0.8333, 0.5, 0.2667], ["H", 0.0, 0.8333, 0.2667], ["H", 0.0, 0.3333, 0.2667], ["O", 0.4627, 0.788, 0.7154], ["O", 0.6993, 0.7493, 0.9083], ["Tm", 0.1309, 0.4938, 0.7376], ["Tm", 0.4752, 0.1723, 0.6882], ["O", 0.2317, 0.4002, 0.8593], ["Tm", 0.9565, 0.6324, 0.8005], ["O", 0.1781, 0.338, 0.9628], ["O", 0.3902, 0.5457, 0.9097], ["O", 0.1895, 0.9853, 0.8437], ["O", 0.569, 0.381, 0.7671], ["O", 0.4017, 0.2781, 0.8427], ["O", 0.5968, 0.8448, 0.7768], ["O", 0.7106, 0.9503, 0.8509], ["O", 0.8247, 0.1411, 0.6566], ["Zr", 0.9595, 0.6467, 0.6897], ["O", 0.0011, 0.4974, 0.9634], ["O", 0.6678, 0.8204, 0.6608], ["O", 0.6558, 0.3161, 0.6581], ["O", 0.1344, 0.6652, 0.7126], ["O", 0.5465, 0.0857, 0.851], ["Zr", 0.9276, 0.1423, 0.7489], ["Tm", 0.1328, 0.6656, 0.932], ["O", 0.971, 0.9515, 0.8931], ["Tm", 0.1767, 0.9748, 0.7365], ["Tm", 0.8119, 0.3327, 0.9363], ["O", 0.0639, 0.1494, 0.8287], ["O", 0.5054, 0.5321, 0.963], ["O", 0.036, 0.0739, 0.7178], ["Tm", 0.5367, 0.9277, 0.8137], ["O", 0.5513, 0.6346, 0.8498], ["Zr", 0.52, 0.7233, 0.9348], ["O", 0.3371, 0.1735, 0.9638], ["O", 0.4903, 0.497, 0.6593], ["O", 0.491, 0.0025, 0.9632], ["O", 0.8385, 0.6889, 0.659], ["Zr", 0.1041, 0.0138, 0.8028], ["Zr", 0.3585, 0.3473, 0.7552], ["O", 0.7617, 0.9706, 0.7251], ["O", 0.6957, 0.8453, 0.963], ["O", 0.0005, 0.0077, 0.6584], ["Zr", 0.7374, 0.3454, 0.7512], ["O", 0.0923, 0.838, 0.7811], ["Tm", 0.1386, 0.3657, 0.8145], ["Tm", 0.1742, 0.1533, 0.8691], ["O", 0.9741, 0.3079, 0.7177], ["O", 0.6454, 0.1835, 0.718], ["Tm", 0.8276, 0.2983, 0.6834], ["O", 0.3635, 0.9789, 0.718], ["Tm", 0.1773, 0.2083, 0.6831], ["O", 0.1206, 0.3154, 0.7666], ["O", 0.2401, 0.8859, 0.9041], ["O", 0.5645, 0.1526, 0.9096], ["Zr", 0.3721, 0.0435, 0.9348], ["Zr", 0.5253, 0.2494, 0.87], ["Tm", 0.7728, 0.7988, 0.8635], ["O", 0.246, 0.1395, 0.7734], ["Zr", 0.9198, 0.471, 0.8677], ["O", 0.94, 0.4846, 0.7665], ["Tm", 0.3183, 0.8135, 0.6853], ["O", 0.7642, 0.1712, 0.7671], ["O", 0.8596, 0.6959, 0.9618], ["O", 0.3358, 0.6807, 0.961], ["O", 0.8119, 0.4687, 0.7129], ["O", 0.0037, 0.0118, 0.9637], ["O", 0.3498, 0.7713, 0.8398], ["O", 0.1853, 0.854, 0.9619], ["O", 0.3164, 0.1602, 0.6566], ["O", 0.3517, 0.2079, 0.9027], ["Tm", 0.3451, 0.357, 0.9372], ["O", 0.3545, 0.6652, 0.6587], ["O", 0.6751, 0.6965, 0.7156], ["O", 0.6579, 0.3415, 0.9631], ["O", 0.7051, 0.4267, 0.8555], ["O", 0.1697, 0.6187, 0.8841], ["O", 0.3705, 0.4576, 0.7946], ["O", 0.9895, 0.6904, 0.8497], ["O", 0.1433, 0.8106, 0.6589], ["O", 0.9267, 0.9805, 0.7774], ["O", 0.3347, 0.2182, 0.7172], ["Zr", 0.8814, 0.8579, 0.9351], ["Zr", 0.8462, 0.8895, 0.6923], ["O", 0.9661, 0.8105, 0.7151], ["O", 0.7658, 0.6543, 0.7994], ["O", 0.0126, 0.4661, 0.8275], ["Zr", 0.3579, 0.6038, 0.8681], ["Tm", 0.7399, 0.7826, 0.7623], ["Tm", 0.5557, 0.4813, 0.8176], ["O", 0.921, 0.5396, 0.9099], ["O", 0.8303, 0.2599, 0.8872], ["O", 0.9756, 0.4974, 0.6585], ["O", 0.1565, 0.3522, 0.6566], ["Zr", 0.2016, 0.8115, 0.8614], ["O", 0.4623, 0.9971, 0.778], ["O", 0.3344, 0.4806, 0.7231], ["O", 0.8298, 0.1777, 0.9622], ["Zr", 0.5566, 0.9745, 0.7423], ["Zr", 0.4924, 0.6348, 0.6919], ["Zr", 0.6573, 0.0482, 0.883], ["O", 0.4788, 0.0031, 0.6587], ["O", 0.5107, 0.8542, 0.9032]]}, "structure_after_r2scan": {"lattice_angstrom": [[9.228, 5.328, 0.0], [-9.228, 5.328, 0.0], [0.0, 0.0, 44.134]], "sites_fractional": [["Si", 0.9934, 0.4952, 0.621], ["Si", 0.1589, 0.8265, 0.6218], ["Si", 0.9977, 0.9985, 0.6203], ["Si", 0.1613, 0.336, 0.6201], ["Si", 0.3348, 0.6608, 0.6211], ["Si", 0.3266, 0.1623, 0.6197], ["Si", 0.4951, 0.4934, 0.6214], ["Si", 0.6639, 0.8282, 0.6224], ["Si", 0.4946, 0.9977, 0.6214], ["Si", 0.662, 0.3273, 0.6212], ["Si", 0.8295, 0.6672, 0.6215], ["Si", 0.8278, 0.1556, 0.6197], ["C", 0.165, 0.6618, 0.608], ["C", 0.3265, 0.9944, 0.607], ["C", 0.1623, 0.1666, 0.6065], ["C", 0.332, 0.4969, 0.606], ["C", 0.499, 0.832, 0.6079], ["C", 0.4965, 0.3287, 0.607], ["C", 0.6618, 0.6621, 0.6074], ["C", 0.8294, 0.9916, 0.6062], ["C", 0.6626, 0.1618, 0.6066], ["C", 0.8284, 0.4988, 0.6075], ["C", 0.9971, 0.8312, 0.6069], ["C", 0.9925, 0.3294, 0.6063], ["Si", 0.1666, 0.6656, 0.5644], ["Si", 0.3318, 0.9986, 0.5641], ["Si", 0.1657, 0.1667, 0.5638], ["Si", 0.3334, 0.4996, 0.5637], ["Si", 0.5004, 0.8334, 0.5644], ["Si", 0.4996, 0.3328, 0.564], ["Si", 0.6659, 0.6659, 0.5643], ["Si", 0.8323, 0.9978, 0.5638], ["Si", 0.6657, 0.1657, 0.564], ["Si", 0.8321, 0.4997, 0.5643], ["Si", 0.9996, 0.8331, 0.564], ["Si", 0.9985, 0.3328, 0.5638], ["C", 0.1667, 0.5, 0.5497], ["C", 0.3333, 0.8333, 0.5497], ["C", 0.1667, 1.0, 0.5497], ["C", 0.3333, 0.3333, 0.5497], ["C", 0.5, 0.6667, 0.5497], ["C", 0.5, 0.1667, 0.5497], ["C", 0.6667, 0.5, 0.5497], ["C", 0.8333, 0.8333, 0.5497], ["C", 0.6667, 1.0, 0.5497], ["C", 0.8333, 0.3333, 0.5497], ["C", 0.0, 0.6667, 0.5497], ["C", 0.0, 0.1667, 0.5497], ["Si", 0.1667, 0.5, 0.5068], ["Si", 0.3333, 0.8333, 0.5068], ["Si", 0.1667, 1.0, 0.5068], ["Si", 0.3333, 0.3333, 0.5068], ["Si", 0.5, 0.6667, 0.5068], ["Si", 0.5, 0.1667, 0.5068], ["Si", 0.6667, 0.5, 0.5068], ["Si", 0.8333, 0.8333, 0.5068], ["Si", 0.6667, 1.0, 0.5068], ["Si", 0.8333, 0.3333, 0.5068], ["Si", 0.0, 0.6667, 0.5068], ["Si", 0.0, 0.1667, 0.5068], ["C", 0.1667, 0.6667, 0.4925], ["C", 0.3333, 0.0, 0.4925], ["C", 0.1667, 0.1667, 0.4925], ["C", 0.3333, 0.5, 0.4925], ["C", 0.5, 0.8333, 0.4925], ["C", 0.5, 0.3333, 0.4925], ["C", 0.6667, 0.6667, 0.4925], ["C", 0.8333, 0.0, 0.4925], ["C", 0.6667, 0.1667, 0.4925], ["C", 0.8333, 0.5, 0.4925], ["C", 0.0, 0.8333, 0.4925], ["C", 0.0, 0.3333, 0.4925], ["Si", 0.1667, 0.6667, 0.4498], ["Si", 0.3333, 0.0, 0.4498], ["Si", 0.1667, 0.1667, 0.4498], ["Si", 0.3333, 0.5, 0.4498], ["Si", 0.5, 0.8333, 0.4498], ["Si", 0.5, 0.3333, 0.4498], ["Si", 0.6667, 0.6667, 0.4498], ["Si", 0.8333, 0.0, 0.4498], ["Si", 0.6667, 0.1667, 0.4498], ["Si", 0.8333, 0.5, 0.4498], ["Si", 0.0, 0.8333, 0.4498], ["Si", 0.0, 0.3333, 0.4498], ["C", 1.0, 0.5, 0.4356], ["C", 0.1667, 0.8333, 0.4356], ["C", 0.0, 0.0, 0.4356], ["C", 0.1667, 0.3333, 0.4356], ["C", 0.3333, 0.6667, 0.4356], ["C", 0.3333, 0.1667, 0.4356], ["C", 0.5, 0.5, 0.4356], ["C", 0.6667, 0.8333, 0.4356], ["C", 0.5, 1.0, 0.4356], ["C", 0.6667, 0.3333, 0.4356], ["C", 0.8333, 0.6667, 0.4356], ["C", 0.8333, 0.1667, 0.4356], ["Si", 1.0, 0.5, 0.3927], ["Si", 0.1667, 0.8333, 0.3927], ["Si", 0.0, 0.0, 0.3927], ["Si", 0.1667, 0.3333, 0.3927], ["Si", 0.3333, 0.6667, 0.3927], ["Si", 0.3333, 0.1667, 0.3927], ["Si", 0.5, 0.5, 0.3927], ["Si", 0.6667, 0.8333, 0.3927], ["Si", 0.5, 1.0, 0.3927], ["Si", 0.6667, 0.3333, 0.3927], ["Si", 0.8333, 0.6667, 0.3927], ["Si", 0.8333, 0.1667, 0.3927], ["C", 0.1667, 0.6667, 0.3784], ["C", 0.3333, 0.0, 0.3784], ["C", 0.1667, 0.1667, 0.3784], ["C", 0.3333, 0.5, 0.3784], ["C", 0.5, 0.8333, 0.3784], ["C", 0.5, 0.3333, 0.3784], ["C", 0.6667, 0.6667, 0.3784], ["C", 0.8333, 0.0, 0.3784], ["C", 0.6667, 0.1667, 0.3784], ["C", 0.8333, 0.5, 0.3784], ["C", 0.0, 0.8333, 0.3784], ["C", 0.0, 0.3333, 0.3784], ["H", 0.1667, 0.6667, 0.3542], ["H", 0.3333, 0.0, 0.3542], ["H", 0.1667, 0.1667, 0.3542], ["H", 0.3333, 0.5, 0.3542], ["H", 0.5, 0.8333, 0.3542], ["H", 0.5, 0.3333, 0.3542], ["H", 0.6667, 0.6667, 0.3542], ["H", 0.8333, 0.0, 0.3542], ["H", 0.6667, 0.1667, 0.3542], ["H", 0.8333, 0.5, 0.3542], ["H", 0.0, 0.8333, 0.3542], ["H", 0.0, 0.3333, 0.3542], ["Si", 0.0014, 0.4989, 0.0004], ["Si", 0.172, 0.8393, 0.9993], ["Si", 0.0051, 0.006, 0.0007], ["Si", 0.1694, 0.3356, 0.9992], ["Si", 0.3349, 0.6693, 0.9992], ["Si", 0.3359, 0.1686, 0.0016], ["Si", 0.505, 0.5086, 0.0006], ["Si", 0.6772, 0.8393, 0.0009], ["Si", 0.5041, 0.0034, 0.0004], ["Si", 0.6658, 0.336, 0.9995], ["Si", 0.8413, 0.671, 0.9994], ["Si", 0.8352, 0.1696, 0.9988], ["C", 0.1689, 0.6699, 0.0132], ["C", 0.337, 0.0026, 0.0147], ["C", 0.1704, 0.1703, 0.0145], ["C", 0.3355, 0.5044, 0.0139], ["C", 0.5048, 0.835, 0.0131], ["C", 0.5011, 0.3384, 0.0141], ["C", 0.6738, 0.671, 0.0142], ["C", 0.8382, 0.0054, 0.0145], ["C", 0.6687, 0.1699, 0.0141], ["C", 0.8355, 0.5021, 0.0137], ["C", 0.0055, 0.8379, 0.014], ["C", 0.0028, 0.3342, 0.0141], ["Si", 0.167, 0.667, 0.0566], ["Si", 0.3336, 0.0002, 0.0572], ["Si", 0.167, 0.1672, 0.0572], ["Si", 0.3332, 0.5006, 0.0568], ["Si", 0.5008, 0.8333, 0.0567], ["Si", 0.5001, 0.3342, 0.057], ["Si", 0.6681, 0.6672, 0.0571], ["Si", 0.834, 0.0011, 0.0571], ["Si", 0.6671, 0.1673, 0.0567], ["Si", 0.8335, 0.5002, 0.0567], ["Si", 0.0011, 0.8339, 0.0569], ["Si", 0.0003, 0.333, 0.0567], ["C", 0.1667, 0.5, 0.0712], ["C", 0.3333, 0.8333, 0.0712], ["C", 0.1667, 1.0, 0.0712], ["C", 0.3333, 0.3333, 0.0712], ["C", 0.5, 0.6667, 0.0712], ["C", 0.5, 0.1667, 0.0712], ["C", 0.6667, 0.5, 0.0712], ["C", 0.8333, 0.8333, 0.0712], ["C", 0.6667, 1.0, 0.0712], ["C", 0.8333, 0.3333, 0.0712], ["C", 0.0, 0.6667, 0.0712], ["C", 0.0, 0.1667, 0.0712], ["Si", 0.1667, 0.5, 0.1141], ["Si", 0.3333, 0.8333, 0.1141], ["Si", 0.1667, 1.0, 0.1141], ["Si", 0.3333, 0.3333, 0.1141], ["Si", 0.5, 0.6667, 0.1141], ["Si", 0.5, 0.1667, 0.1141], ["Si", 0.6667, 0.5, 0.1141], ["Si", 0.8333, 0.8333, 0.1141], ["Si", 0.6667, 1.0, 0.1141], ["Si", 0.8333, 0.3333, 0.1141], ["Si", 0.0, 0.6667, 0.1141], ["Si", 0.0, 0.1667, 0.1141], ["C", 0.1667, 0.6667, 0.1284], ["C", 0.3333, 0.0, 0.1284], ["C", 0.1667, 0.1667, 0.1284], ["C", 0.3333, 0.5, 0.1284], ["C", 0.5, 0.8333, 0.1284], ["C", 0.5, 0.3333, 0.1284], ["C", 0.6667, 0.6667, 0.1284], ["C", 0.8333, 0.0, 0.1284], ["C", 0.6667, 0.1667, 0.1284], ["C", 0.8333, 0.5, 0.1284], ["C", 0.0, 0.8333, 0.1284], ["C", 0.0, 0.3333, 0.1284], ["Si", 0.1667, 0.6667, 0.1712], ["Si", 0.3333, 0.0, 0.1712], ["Si", 0.1667, 0.1667, 0.1712], ["Si", 0.3333, 0.5, 0.1712], ["Si", 0.5, 0.8333, 0.1712], ["Si", 0.5, 0.3333, 0.1712], ["Si", 0.6667, 0.6667, 0.1712], ["Si", 0.8333, 0.0, 0.1712], ["Si", 0.6667, 0.1667, 0.1712], ["Si", 0.8333, 0.5, 0.1712], ["Si", 0.0, 0.8333, 0.1712], ["Si", 0.0, 0.3333, 0.1712], ["C", 1.0, 0.5, 0.1853], ["C", 0.1667, 0.8333, 0.1853], ["C", 0.0, 0.0, 0.1853], ["C", 0.1667, 0.3333, 0.1853], ["C", 0.3333, 0.6667, 0.1853], ["C", 0.3333, 0.1667, 0.1853], ["C", 0.5, 0.5, 0.1853], ["C", 0.6667, 0.8333, 0.1853], ["C", 0.5, 1.0, 0.1853], ["C", 0.6667, 0.3333, 0.1853], ["C", 0.8333, 0.6667, 0.1853], ["C", 0.8333, 0.1667, 0.1853], ["Si", 1.0, 0.5, 0.2282], ["Si", 0.1667, 0.8333, 0.2282], ["Si", 0.0, 0.0, 0.2282], ["Si", 0.1667, 0.3333, 0.2282], ["Si", 0.3333, 0.6667, 0.2282], ["Si", 0.3333, 0.1667, 0.2282], ["Si", 0.5, 0.5, 0.2282], ["Si", 0.6667, 0.8333, 0.2282], ["Si", 0.5, 1.0, 0.2282], ["Si", 0.6667, 0.3333, 0.2282], ["Si", 0.8333, 0.6667, 0.2282], ["Si", 0.8333, 0.1667, 0.2282], ["C", 0.1667, 0.6667, 0.2425], ["C", 0.3333, 0.0, 0.2425], ["C", 0.1667, 0.1667, 0.2425], ["C", 0.3333, 0.5, 0.2425], ["C", 0.5, 0.8333, 0.2425], ["C", 0.5, 0.3333, 0.2425], ["C", 0.6667, 0.6667, 0.2425], ["C", 0.8333, 0.0, 0.2425], ["C", 0.6667, 0.1667, 0.2425], ["C", 0.8333, 0.5, 0.2425], ["C", 0.0, 0.8333, 0.2425], ["C", 0.0, 0.3333, 0.2425], ["H", 0.1667, 0.6667, 0.2667], ["H", 0.3333, 0.0, 0.2667], ["H", 0.1667, 0.1667, 0.2667], ["H", 0.3333, 0.5, 0.2667], ["H", 0.5, 0.8333, 0.2667], ["H", 0.5, 0.3333, 0.2667], ["H", 0.6667, 0.6667, 0.2667], ["H", 0.8333, 0.0, 0.2667], ["H", 0.6667, 0.1667, 0.2667], ["H", 0.8333, 0.5, 0.2667], ["H", 0.0, 0.8333, 0.2667], ["H", 0.0, 0.3333, 0.2667], ["O", 0.4612, 0.777, 0.7156], ["O", 0.7009, 0.7415, 0.9084], ["Tm", 0.1338, 0.484, 0.7367], ["Tm", 0.4764, 0.166, 0.688], ["O", 0.2346, 0.3803, 0.8598], ["Tm", 0.9628, 0.6186, 0.8009], ["O", 0.1817, 0.3347, 0.9625], ["O", 0.3957, 0.537, 0.9096], ["O", 0.1951, 0.9701, 0.8436], ["O", 0.5722, 0.3724, 0.7668], ["O", 0.4092, 0.2623, 0.8418], ["O", 0.6067, 0.8284, 0.7761], ["O", 0.7176, 0.9365, 0.8516], ["O", 0.8225, 0.1343, 0.656], ["Zr", 0.9581, 0.6385, 0.6896], ["O", 0.9992, 0.4925, 0.9633], ["O", 0.6679, 0.8159, 0.6604], ["O", 0.6578, 0.3114, 0.6583], ["O", 0.1334, 0.6584, 0.7128], ["O", 0.5527, 0.069, 0.851], ["Zr", 0.9323, 0.1295, 0.7481], ["Tm", 0.1382, 0.6588, 0.9325], ["O", 0.9743, 0.9401, 0.8931], ["Tm", 0.1746, 0.9628, 0.7359], ["Tm", 0.8111, 0.325, 0.9361], ["O", 0.0671, 0.1311, 0.8286], ["O", 0.5067, 0.5268, 0.9631], ["O", 0.0372, 0.061, 0.7172], ["Tm", 0.5457, 0.9069, 0.8141], ["O", 0.5548, 0.6197, 0.8495], ["Zr", 0.5215, 0.7154, 0.9353], ["O", 0.3377, 0.1657, 0.9637], ["O", 0.4902, 0.4912, 0.6587], ["O", 0.493, 0.9977, 0.9633], ["O", 0.84, 0.6871, 0.6591], ["Zr", 0.1119, 0.9996, 0.8026], ["Zr", 0.3608, 0.3362, 0.7548], ["O", 0.7636, 0.9595, 0.7244], ["O", 0.6961, 0.84, 0.9629], ["O", 0.0009, 0.0051, 0.6581], ["Zr", 0.7396, 0.3331, 0.7511], ["O", 0.0956, 0.8234, 0.7805], ["Tm", 0.1427, 0.3483, 0.8145], ["Tm", 0.1758, 0.1338, 0.8695], ["O", 0.9819, 0.2955, 0.7163], ["O", 0.6491, 0.1747, 0.7176], ["Tm", 0.8305, 0.2908, 0.6831], ["O", 0.3661, 0.9725, 0.7182], ["Tm", 0.1775, 0.2076, 0.6834], ["O", 0.1235, 0.3052, 0.7661], ["O", 0.2488, 0.8767, 0.9037], ["O", 0.5718, 0.1442, 0.9094], ["Zr", 0.3755, 0.0368, 0.9346], ["Zr", 0.5335, 0.2357, 0.8694], ["Tm", 0.7777, 0.7826, 0.8637], ["O", 0.2514, 0.1281, 0.7732], ["Zr", 0.9289, 0.4594, 0.8679], ["O", 0.9423, 0.4694, 0.7665], ["Tm", 0.3187, 0.8076, 0.6852], ["O", 0.7676, 0.1574, 0.7661], ["O", 0.8582, 0.6889, 0.962], ["O", 0.3363, 0.6753, 0.9609], ["O", 0.8154, 0.4596, 0.7134], ["O", 0.0037, 0.0072, 0.9635], ["O", 0.3542, 0.7521, 0.8393], ["O", 0.1861, 0.8488, 0.9615], ["O", 0.3176, 0.16, 0.6568], ["O", 0.3573, 0.1976, 0.9025], ["Tm", 0.3492, 0.3492, 0.9376], ["O", 0.3554, 0.6612, 0.6584], ["O", 0.6732, 0.6843, 0.7143], ["O", 0.6577, 0.3361, 0.9629], ["O", 0.7132, 0.4119, 0.8541], ["O", 0.1754, 0.6053, 0.8843], ["O", 0.3719, 0.4429, 0.7951], ["O", 0.9979, 0.6785, 0.8497], ["O", 0.143, 0.8062, 0.6593], ["O", 0.9364, 0.9691, 0.7762], ["O", 0.3334, 0.2078, 0.7173], ["Zr", 0.8823, 0.8506, 0.9358], ["Zr", 0.8458, 0.8794, 0.6909], ["O", 0.9585, 0.7971, 0.7162], ["O", 0.773, 0.6427, 0.7997], ["O", 0.0235, 0.4564, 0.8274], ["Zr", 0.3604, 0.5854, 0.8681], ["Tm", 0.7524, 0.7685, 0.7607], ["Tm", 0.5595, 0.4659, 0.8172], ["O", 0.9267, 0.5315, 0.9092], ["O", 0.8384, 0.2498, 0.8872], ["O", 0.9744, 0.4918, 0.6585], ["O", 0.1567, 0.3504, 0.6564], ["Zr", 0.2112, 0.7981, 0.8615], ["O", 0.4682, 0.9773, 0.7787], ["O", 0.3346, 0.4676, 0.7222], ["O", 0.8307, 0.1727, 0.9622], ["Zr", 0.5618, 0.9623, 0.7423], ["Zr", 0.4914, 0.6256, 0.6911], ["Zr", 0.6654, 0.0368, 0.8835], ["O", 0.4767, 0.9975, 0.6586], ["O", 0.5134, 0.8459, 0.9034]]}, "definitions": "The barrier for holes is the channel's valence edge less the insulator's, and that for electrons is the insulator's conduction edge less the channel's. By our own rule, the glass's valence edge passes over one filled level for every 20 anions, which in oxides usually puts it 0.2 to 0.7 eV under the highest, and with nitrogen can put it further. Its conduction edge passes over up to as many empty levels that are spread over fewer than ten atoms.", "run_times": ["r²SCAN and HSE06 on the channel's crystal in our DFT code (8 atoms): 8 s on 16 vCPUs (Intel Xeon).", "melt, quench and vibrations of the glass with PET-MAD, 6 runs (99 atoms): 1,670 to 2,918 s each on 4 vCPUs (AMD EPYC).", "r²SCAN relaxation of the glass in our DFT code, 6 runs (99 atoms): 183 to 758 s each on 16 vCPUs (Intel Xeon).", "levels of the glass in our DFT code, once with HSE06 and twice with dielectric-dependent PBE0, 6 runs (99 atoms): 247 to 426 s each on 16 vCPUs (Intel Xeon).", "melt and quench of the insulator on the channel with PET-MAD, 10 runs (268 atoms): 1,160 to 2,549 s each on 16 vCPUs (AMD EPYC).", "r²SCAN relaxation of the stack in our DFT code, 10 runs (364 atoms): 274 to 858 s each on 16 vCPUs (Intel Xeon)."]}